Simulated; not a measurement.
{"formula": "Al2O3", "space_group": "R-3c", "property": "large polarons", "method": {"name": "r²SCAN, by Fröhlich's model and Feynman's solution of it, from the band masses, the Born charges and the vibrations at Γ", "program": "dft", "known_error": "In our tests on six simple semiconductors and halides, the electrons' coupling lay within 20% of the value that follows from measurements in five (listed by Devreese, arXiv:cond-mat/0004497) and was half of it in CuCl (whose measured phonon we took from memory), and holes, edges of d or f bands and compounds of Pb, Bi or Po weren't tested."}, "notes": ["Masses are in electron masses, at the polar phonons' energy from each band edge, and α is the Fröhlich coupling. The model leaves out short-range forces, which can trap a carrier whatever its α.", "The remaining notes are on the crystal's structure and ground state.", "The gap in r²SCAN is typically 20 to 30% too narrow, by our tests."], "structure": {"cell": {"a": 4.759, "c": 12.995}, "sites": [["Al", "12c", 0, 0, 0.1481], ["O", "18e", 0.3064, 0, 0.25]], "relaxed_in": "r²SCAN", "starting_structure": "a measured one from the Crystallography Open Database"}, "values": {"electron_frohlich_coupling": 1.62, "electron_polaron_binding_meV": 177, "electron_polaron_mass_m_e": 0.54, "hole_frohlich_coupling": 5.34, "hole_polaron_binding_meV": null, "hole_polaron_mass_m_e": null, "mean_longitudinal_polar_phonon_meV": 107}, "ground_state": {"method": "r²SCAN", "program": "dft", "energy_above_hull_meV_per_atom": 0, "magnetic_order": "none"}, "notes_on_the_results": {"notes": ["ε∞ is 3.06 and ε₀ is 9.94, and 1/ε∞ − 1/ε₀, as a mean over directions, is 0.226. The longitudinal polar modes that screen most lie at about 111 meV.", "Electrons, at Γ: the conductivity mass is 0.40, and α uses ⟨√m⟩² = 0.40. Summed over the polar modes, α is 1.62, and with a mean phonon of 107 meV the length √(ħ/2mω) is 9.4 Å. The polaron is bound by 177 meV, and its mass is 0.54.", "Holes, at Γ: the conductivity mass is 4.3, and α uses ⟨√m⟩² = 4.4. Summed over the polar modes, α is 5.34, and with a mean phonon of 107 meV the length √(ħ/2mω) is 2.9 Å. The polaron is bound by 619 meV, and its mass is 23. With the band's anisotropy, the coupling is taken to add to the polaron's mass as α = 5.58 would in a round band. The polaron's binding and mass count as no value, and α is rough, since the length is too short for a model that treats the crystal as a continuum."]}, "run_times": {"this_property": ["r²SCAN DFPT Γ-point phonons, permittivity and Born charges with their ground state (10 atoms, 100 k-points, 144-point k-mesh for the field's response in a reduced basis): 91 s on 16 vCPUs (Intel Xeon).", "r²SCAN single point with band energies (10 atoms, 100 k-points, bands at 56 k-points): 4 s on 4 vCPUs (AMD EPYC).", "Together these used 25 vCPU-minutes."]}}